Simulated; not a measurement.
{"formula": "AgGaO2", "space_group": "P6_3/mmc", "property": "electric field gradients and quadrupole couplings", "method": {"name": "r²SCAN", "program": "dft", "known_error": "In our tests on 74 crystals, 83 quadrupole couplings of various elements lay typically 10% from the measured ones, and within 25% four times in five, though small ones can be far off."}, "notes": ["The gradients are for atoms at rest. Vzz is the tensor's principal value of largest size. A coupling is the size of eQVzz/h, for the isotope's tabulated quadrupole moment Q (Stone, IAEA, INDC(NDS)-0833, 2021).", "The remaining notes are on the crystal's structure and ground state.", "r²SCAN puts Cu's and Ag's filled d levels too high, so such a compound's gap is typically 0.8 to 1.5 eV too narrow, and can close."], "structure": {"cell": {"a": 2.984, "c": 12.418}, "sites": [["Ag", "2c", "1/3", "2/3", 0.25], ["Ga", "2a", 0, 0, 0], ["O", "4f", "1/3", "2/3", 0.0808]], "relaxed_in": "r²SCAN", "starting_structure": "a calculated one from the Open Quantum Materials Database"}, "values": {"sites": {"Ag": {"Vzz_1e21_V_per_m2": -17.7, "asymmetry": 0.0}, "Ga": {"Vzz_1e21_V_per_m2": 3.13, "asymmetry": 0.0, "Vzz_axis": "along c", "isotope": "69Ga", "quadrupole_coupling_size_MHz": 12.9, "highest_NQR_line_MHz": 6.46}, "O": {"Vzz_1e21_V_per_m2": 2.62, "asymmetry": 0.0, "isotope": "17O", "quadrupole_coupling_size_MHz": 1.62, "highest_NQR_line_MHz": 0.487}}}, "ground_state": {"method": "r²SCAN", "program": "dft", "energy_above_hull_meV_per_atom": 0, "magnetic_order": "none"}, "notes_on_the_results": {"notes": ["By Löwdin's projections, Ga's p orbital along the axis of Vzz holds 0.45 electrons, and the two across it 0.43 each on average. These counts move charge from anions to cations, so they compare only between sites with like neighbours, and to about 0.03 electron. In our tests an imbalance of under 0.2 electron followed the gradient poorly."]}, "run_times": {"this_property": ["r²SCAN single point with electric field gradients (8 atoms, 441 k-points): 3 s on 4 vCPUs (AMD EPYC).", "r²SCAN single point (8 atoms, 441 k-points): 4 s on 4 vCPUs (AMD EPYC).", "Together these used 28 vCPU-seconds."]}}